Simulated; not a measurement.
{"conductor": "Cu (fcc)", "boundary": "Σ83 (119)[1-10] symmetric tilt boundary", "disorientation_deg": 17.9, "series": ["The resistance of grain boundaries in Cu (fcc): symmetric tilt about [1-10]", "The resistance of the Σ83 (119)[1-10] symmetric tilt boundary in cubic conductors"], "method": "Landauer transmission at zero bias between two semi-infinite perfect crystals, from plane-wave PAW DFT in our DFT code, in r²SCAN, PBEsol and LAK (the meta-GGA of Lebeda, Aschebrock and Kümmel), all on one structure. The junction's potential comes from a slab of 138 atoms, with about 15 Å or more of each crystal, k-points that span 38 Å or more, a Gaussian smearing of 0.1 eV and no search for lower electronic states. The program then solved that slab again with Fermi–Dirac occupations at 300 K, on k-points that it chose for an error of 1% in the resistance (273 inequivalent ones in r²SCAN, where the table of runs counts the first run's). Each crystal's potential comes from a bulk run of its own. The plane waves fade out smoothly around 450 eV in r²SCAN, 360 eV in PBEsol and 570 eV in LAK. The conductance per area, G, is averaged over the electrons' energies at 300 K, with the atoms at rest, and is summed over 1,256 inequivalent k-points in r²SCAN, which the program refined. With G₁ and G₂ the perfect crystals' ballistic conductances, the specific resistance is 1/G − (1/G₁ + 1/G₂)/2, a formula that takes the arriving electrons' directions to be randomised. 1 fΩ m² is 10⁻¹⁵ Ω m².", "structure_found_by": "The clean boundary is flat, ordered and at 0 K. 1,330 trials on interatomic potentials, ranked by the learned potential PET-MAD, proposed its forms. r²SCAN relaxed the best in a periodic bicrystal, whose boundaries are about 12 Å apart, and this is the lowest that ended soundly, or the simplest that ties with it. It was then set between two perfect crystals at r²SCAN's lattice, which were held at the offset of that bicrystal's grains, and r²SCAN relaxed the 25 Å between them again, in a slab with about 7 Å or more of each.", "tests": "On 15 ordered grain boundaries in 11 conductors, 25 Å of each crystal in the slab changed the resistance by at most 0.5%. Relaxing a region about 10 Å thicker around each of those boundaries changed its resistance by at most 2%. As a second code, SIESTA with TBtrans repeated 200 of our smaller ordered boundaries in PBEsol, on the same structures and by the same formula. Of those, 95 had a guest, and 183 were drawn at random. It gave no result on 2 more. Our DFT code's whole resistance differed from SIESTA's by a median 1.3%, and by at most 20%.", "lab_check": "This method missed its lab check. As a share of what measured polycrystals show for each boundary crossed, which is itself uncertain by up to twofold, the median resistance of clean coincidence boundaries was about 90% in Al, 20% in Cu and 20% in Ni. Against less certain measurements it was about 50% in Au and 80% in Mo. Aluminium's coherent twin resisted 9 times as much as in its one measurement, in each of two programs. Earlier studies by this method missed too, as real boundaries in bulk metals resisted more than the calculated ones.", "doubts": ["Some of these results are doubtful; see the notes after them."], "results": {"r²SCAN": {"specific_resistance_fOhm_m2": 0.109, "conductance_per_fOhm_m2": 0.9983, "perfect_crystal's_ballistic_conductance_per_fOhm_m2": 1.12, "percent_of_channels_reflected": 10.9, "program's_estimate_of_the_k_sum's_error_in_the_conductance_percent": 0.4}, "PBEsol": {"specific_resistance_fOhm_m2": 0.11, "conductance_per_fOhm_m2": 1.0, "perfect_crystal's_ballistic_conductance_per_fOhm_m2": 1.12, "percent_of_channels_reflected": 11.0, "program's_estimate_of_the_k_sum's_error_in_the_conductance_percent": 0.4}, "LAK": {"specific_resistance_fOhm_m2": 0.112, "conductance_per_fOhm_m2": 0.9925, "perfect_crystal's_ballistic_conductance_per_fOhm_m2": 1.12, "percent_of_channels_reflected": 11.2, "program's_estimate_of_the_k_sum's_error_in_the_conductance_percent": 0.4}}, "range_across_methods_as_percent_of_their_mean": 3.1, "resistivity_that_one_such_boundary_across_a_line_every_10_nm_would_add_uOhm_cm": {"r²SCAN": 1.09, "PBEsol": 1.1, "LAK": 1.12}, "the_boundary": {"about": "In r²SCAN, for the clean boundary in the periodic bicrystal. A bond joins atoms within 3.05 Å. An atom is disturbed if its neighbours lie, as a root mean square, over a tenth of the shortest bond from their places in either grain. The grains are distorted even in their middles, so the bicrystal's two boundaries interact. ", "lattice_constants_A": [3.576, 3.576, 3.576], "energy_J_m2": 0.722, "excess_volume_A3_per_A2": 0.17, "repeat's_area_A2": 29.1, "the_boundary's_plane_is": "a mirror", "disturbed_atoms_per_nm2": 68.7, "net_bonds_missing_per_nm2": 3.4, "shortest_distances_A": {"bicrystal": {"Cu–Cu": 2.39}, "bulk": {"Cu–Cu": 2.53}}}, "its_electrons": {"method": "r²SCAN", "percent_reflected_at_0.15_eV_below_the_Fermi_level_at_it_and_0.15_eV_above": [10, 11, 12], "least_and_most_Bader_charge_e": {"between_the_crystals": {"Cu": [-0.03, 0.06]}, "in_the_lower_crystal": {"Cu": 0.0}}}, "structure": {"repeat_in_the_plane_A": [[2.5284, 0.0, 0.0], [1.2642, 11.5173, 0.0]], "lower_crystal": {"fills_the_heights_below_A": 0.088, "vectors_A": [[-2.5284, 0.0, 0.0], [1.2642, -11.5173, 0.0], [0.0, 2.4977, 0.3925]], "atoms_A": [["Cu", 0.0, 0.0, 6.171]]}, "atoms_between_A": [["Cu", 2.528, 8.6, 0.278], ["Cu", 2.528, 11.094, 0.669], ["Cu", 1.264, 2.078, 1.063], ["Cu", 1.264, 4.586, 1.464], ["Cu", 1.264, 7.086, 1.859], ["Cu", 1.264, 9.567, 2.24], ["Cu", 2.528, 0.539, 2.621], ["Cu", 2.528, 3.05, 3.014], ["Cu", 2.528, 5.577, 3.425], ["Cu", 2.528, 8.062, 3.839], ["Cu", 2.528, 10.527, 4.204], ["Cu", 1.264, 1.502, 4.556], ["Cu", 1.264, 4.045, 4.942], ["Cu", 1.264, 6.556, 5.411], ["Cu", 1.264, 9.031, 5.843], ["Cu", 0.0, -0.03, 6.155], ["Cu", 2.528, 2.503, 6.452], ["Cu", 2.528, 4.996, 6.903], ["Cu", 2.528, 7.515, 7.426], ["Cu", 2.528, 10.007, 7.863], ["Cu", 1.264, 1.028, 8.022], ["Cu", 1.264, 3.412, 8.406], ["Cu", 1.264, 5.886, 8.869], ["Cu", 1.264, 8.444, 9.459], ["Cu", 1.264, 11.284, 9.687], ["Cu", 2.528, 4.202, 10.35], ["Cu", 1.264, 1.834, 10.434], ["Cu", 2.528, 6.693, 10.827], ["Cu", 2.528, 9.846, 11.135], ["Cu", 2.528, 0.305, 12.342], ["Cu", 2.528, 2.824, 12.342], ["Cu", 1.264, 5.113, 12.342], ["Cu", 1.264, 8.116, 12.342], ["Cu", 2.528, 9.846, 13.549], ["Cu", 2.528, 6.693, 13.857], ["Cu", 1.264, 1.834, 14.25], ["Cu", 2.528, 4.202, 14.334], ["Cu", 1.264, 11.284, 14.998], ["Cu", 1.264, 8.444, 15.225], ["Cu", 1.264, 5.886, 15.815], ["Cu", 1.264, 3.412, 16.278], ["Cu", 1.264, 1.028, 16.662], ["Cu", 2.528, 10.007, 16.821], ["Cu", 2.528, 7.515, 17.258], ["Cu", 2.528, 4.996, 17.781], ["Cu", 2.528, 2.503, 18.232], ["Cu", 0.0, -0.03, 18.529], ["Cu", 1.264, 9.031, 18.841], ["Cu", 1.264, 6.556, 19.273], ["Cu", 1.264, 4.045, 19.742], ["Cu", 1.264, 1.502, 20.128], ["Cu", 2.528, 10.527, 20.48], ["Cu", 2.528, 8.062, 20.845], ["Cu", 2.528, 5.577, 21.259], ["Cu", 2.528, 3.05, 21.67], ["Cu", 2.528, 0.539, 22.063], ["Cu", 1.264, 9.567, 22.444], ["Cu", 1.264, 7.086, 22.825], ["Cu", 1.264, 4.586, 23.22], ["Cu", 1.264, 2.078, 23.621], ["Cu", 2.528, 11.094, 24.015], ["Cu", 2.528, 8.6, 24.406]], "upper_crystal": {"fills_the_heights_above_A": 24.596, "vectors_A": [[2.5284, 0.0, 0.0], [-1.2642, 11.5173, 0.0], [0.0, -2.4977, 0.3925]], "atoms_A": [["Cu", 0.0, 0.0, 18.513]]}}, "notes_on_the_results": {"doubts": ["The bicrystal in which it was searched was distorted even in its grains' middles, so thicker grains may have another form."]}, "run_times": ["r²SCAN relaxation between two leads, in our DFT code (98 atoms): 17 s on one H200.", "r²SCAN transmission in our DFT code (138 atoms): 347 s on one H200.", "PBEsol transmission in our DFT code (138 atoms): 244 s on one H200.", "LAK transmission in our DFT code (138 atoms): 1,142 s on one H200."]}